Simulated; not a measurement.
{"formula": "BaBiSbO6", "space_group": "P-31c", "property": "point defect", "of": {"defect": "Sb vacancy"}, "method": {"name": "r²SCAN supercell at one k-point, searched from several starting structures in PBEsol, corrected for its size, and set against HSE06's band edges", "program": "VASP 6.6.1, with our DFT code for the band edges and the permittivity, and pydefect 0.10.1 for the correction"}, "notes": ["Charges from +3 to −5 were calculated, in a supercell of 54 atoms whose images lie 9.5 Å apart. There, at one mean-value k-point, away from Γ, VASP relaxed 74 defect structures with PBEsol, and then, with r²SCAN, the best at each charge that the defect held. A relaxation stops, often at its first step in the second functional, once it is predicted to gain under 4 meV more in the first or 8 meV in the second, and that gain is counted. One that runs out of steps may have up to 50 meV left. The size correction (after Kumagai and Oba) uses a static permittivity of 8.1 to 11.6 by axis.", "The remaining notes are on the crystal's structure and ground state.", "The gap in r²SCAN is typically 20 to 30% too narrow, by our tests."], "caution": "Some of these results are doubtful; see the notes after them.", "structure": {"cell": {"a": 5.469, "c": 11.574}, "sites": [["Ba", "2b", 0, 0, 0], ["Bi", "2c", "1/3", "2/3", 0.25], ["Sb", "2d", "2/3", "1/3", 0.25], ["O", "12i", 0.0149, 0.39, 0.6507]], "relaxed_in": "r²SCAN", "starting_structure": "a calculated one from the Alexandria database"}, "values": {"host_band_gap_eV": 3.36, "stable_charges": null, "transition_levels": [{"charges": "+3/+2", "above_valence_band_eV": 0.81, "below_conduction_band_eV": 2.55}, {"charges": "+2/+1", "above_valence_band_eV": 1.42, "below_conduction_band_eV": 1.94}, {"charges": "+1/0", "above_valence_band_eV": 2.28, "below_conduction_band_eV": 1.08}, {"charges": "0/-1", "above_valence_band_eV": null, "below_conduction_band_eV": null}, {"charges": "-1/-2", "above_valence_band_eV": null, "below_conduction_band_eV": null}, {"charges": "-2/-3", "above_valence_band_eV": null, "below_conduction_band_eV": null}, {"charges": "-3/-5", "above_valence_band_eV": null, "below_conduction_band_eV": null}], "formation_energy_with_fermi_level_at_valence_band_top_eV": {"+3": -0.49, "+2": 0.32, "+1": 1.73, "0": 4.01, "-1": null, "-2": 10.09, "-3": null, "-4": 16.97, "-5": 19.67}, "formation_energy_with_fermi_level_in_mid_gap_eV": 3.41, "growth_for_these_energies": {"chemical_potentials_from_elements_at_0_K_eV": {"Sb": -5.63}, "in_equilibrium_with": ["solid BaBi₂O₆ (structure by analogy)", "solid BaSb₂O₆ from the Materials Project", "solid Bi₄O₇ from the Materials Project", "solid Ba₂Bi₂O₇ (structure by analogy)"]}, "unpaired_electrons": {"+3": 4, "+2": 1, "+1": null, "0": 1, "-1": 0, "-2": 1, "-3": 0, "-5": 0}, "capture_of_a_carrier": {"charge_before": 2, "captures": "electron", "zero_phonon_line_eV": 1.94, "relaxation_energy_eV": 0.79, "mean_phonon_energy_meV": 50, "huang_rhys_factor": 15.9, "classical_barrier_to_nonradiative_capture_eV": 0.42, "emission_peak_if_radiative_eV": 1.15, "emission_width_at_300_K_eV": 0.54}}, "ground_state": {"method": "r²SCAN", "program": "our DFT code", "energy_above_hull_meV_per_atom": 3, "magnetic_order": "none"}, "notes_on_the_results": {"notes": ["Aligned by the mean electrostatic potential, HSE06's valence-band top lies 0.77 eV below r²SCAN's, and its conduction-band bottom 0.26 eV above r²SCAN's, whose gap is 2.32 eV with the supercell's settings. These values leave out spin–orbit coupling, which widens the ground state's gap by 0.03 eV. Unless it is said below, a deep level stays put while those edges move, so its depth changes by that edge's shift.", "At a charge of −5, one O atom nearby moves 2.0 Å, into the empty site, and then has 2 O at 1.45 Å, while one other O atom moves 1.0 Å away from the site. At a charge of −2, with one unpaired electron and 84% of the atoms' spin on three O, one O atom nearby moves 2.7 Å, into the empty site, and then has 2 O at 1.37 to 1.44 Å. At a charge of 0, with one unpaired electron and 67% of the atoms' spin on four O and one Bi, one O atom nearby moves 1.6 Å, and then has 2 O at 1.42 Å, while one other O atom moves 1.5 Å, and 6 atoms have between them formed 4 O–O bonds of 1.40 to 1.43 Å. At a charge of +1, one O atom nearby moves 1.6 Å, and then has 2 O at 1.42 to 1.44 Å, while one other O atom moves 1.6 Å, and 6 atoms have between them formed 4 O–O bonds of 1.41 to 1.45 Å. At a charge of +2, with one unpaired electron and 83% of the atoms' spin on six O, one O atom nearby moves 1.7 Å, and then has 2 O at 1.39 Å, while one other O atom moves 1.6 Å, and 6 atoms have between them formed 4 O–O bonds of 1.39 Å.", "At a charge of −1 it or the atoms near it can rearrange, but the best such structure that was found misses being stable by 0.17 eV where it comes nearest: one O atom nearby moves 1.7 Å towards the site, and then has 2 O at 1.42 to 1.47 Å.", "By these energies the crystal can't form from O₂ at 1000 K and 1 bar (−1.10 eV for O), so, of the growths that its competing phases allow, the one that needs the least of that gas is taken, whether or not it is the best. These energies put the crystal 3 meV per atom above its competing phases of other formulas, which is within the functional's error, so it is taken as level with them, which narrows the chemical potentials' range or fixes them.", "At a charge of +2 the defect can capture an electron from the conduction-band bottom, which frees 1.94 eV. The atoms then move, by 3.4 amu^½ Å in mass-weighted distance, and give 0.79 eV to phonons, so the emission peaks at 1.15 eV. Of that relaxation, 0.35 eV is the correction for the cell's size, mostly for the ions' polarisation beyond it. The motion and its forces are only those within the cell. By the forces that set off that motion, the phonons' mean energy is 50 meV, and so the Huang–Rhys factor is 16. That makes the band 0.47 eV wide at half its height in the cold, and 0.54 eV at 300 K. The two states' parabolas cross 0.42 eV up, which is the classical barrier to capture without light. Any error in HSE06's gap passes into these energies. Stiff modes rule the phonons' mean energy, so the Huang–Rhys factor is a lower bound. The electron is taken from its band's edge, though by this method it first traps itself in this crystal, by 0.37 eV, which would lower the zero-phonon line by as much. In our tests in GaN, this method's emission peaks were 0.15 to 0.9 eV too low.", "At a charge of −3 or above, the vacancy's holes can bond the anions around it in many ways. So further starting structures brought those anions together, or moved one towards the empty site. The most promising new structures, if any, were also relaxed in r²SCAN, and count where it finds them clearly lower. A still lower one isn't ruled out. The spin isn't settled, since with two unpaired electrons the charge of +1 lies only about 0.01 eV higher than with none. At a charge of −5 the correction for the cell's size is 3.1 eV. It takes the charge as a point, and hasn't been tested here at so high a charge, so what rests on that state is less sure than usual.", "The closed shell at a charge of −1 came out unstable beside a stable open one, from whose structure it wasn't started. So a lower form or spin of it may have been missed, and its energy and levels aren't settled. The closed shell at a charge of −3 came out unstable beside a stable open one, from whose structure it wasn't started. So a lower form or spin of it may have been missed, and its energy and levels aren't settled.", "These numbers aren't settled, and are only for information. The charges that came out stable are +3, +2, +1, 0, −2 and −5. With the Fermi level at the valence-band top, the formation energy came out at 7.22 eV at a charge of −1 and 13.75 eV at −3. Counted from the valence-band top, the runs put the level (0/−2) at 3.04 eV and the level (−2/−5) at 3.19 eV.", "With the Fermi level less than 0.16 eV above the valence-band top its energy is below zero, so it would form until it had pushed the Fermi level back.", "The size correction reaches 3.1 eV, so the energy at a charge of −3, −4 and −5 is less sure. By this method, the last hole at a charge of +3 is bound hardly more deeply, if at all, than one that traps itself in the perfect crystal, which gains 0.76 eV with its self-interaction avoided. So it may belong or pass to the host, and that charge may not be stable. Its structure at a charge of +3 and −3 isn't described here, and may differ by bonds that are broken or made. Each charge's spin was chosen at a k-point that splits degenerate levels, and in PBEsol unless another came close there, so a higher one may be the true one. Only the nearest neighbours are listed, so longer bonds may be left out. In such a compound of Bi, HSE06's gap may be too wide as well as too narrow, and the levels' depths err with it. The edges' error also passes into the formation energies of charged states, and of those with a shallow or localised carrier."], "on_the_method": {"known_error": "This sort of defect wasn't checked systematically, but donors' levels deeper than 0.1 eV were 0.4 eV from measured ones on average, and anion vacancies' 0.6 eV; formation energies were 0.5 eV off for Schottky and Frenkel pairs, nearly all in halides, and a like calculation of neutral oxygen vacancies was 0.8 eV off."}}, "run_times": {"this_property": ["Our DFT code, r²SCAN single point (18 atoms, 48 k-points): 9 s on 4 vCPUs (AMD EPYC).", "Our DFT code, HSE06 single point with band energies (18 atoms, 48 k-points, bands at 1 k-point): 61 s on 16 vCPUs (AMD EPYC).", "Our DFT code, r²SCAN single point with band energies (18 atoms, 75 k-points, bands at 4 k-points): 12 s on 4 vCPUs (AMD EPYC).", "Our DFT code, r²SCAN DFPT Γ-point phonons, permittivity and Born charges with their ground state (18 atoms, 75 k-points, further k-points of its own for the field's response): 55 s on 16 vCPUs (AMD EPYC).", "pydefect, finite-size charge corrections, 93 runs: 2 to 4 s each on 4 vCPUs (AMD EPYC), summing to 3.5 min.", "Its runs, timed or not, include those on the perfect crystal, and any on an element, but not those behind its hull of competing phases."]}}